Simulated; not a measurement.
{"film": "amorphous In–Ga–Zn oxide (In:Ga:Zn = 2:3:1)", "defect": "an oxygen vacancy", "method": "Plane-wave PAW DFT in VASP 6.6.1, with the potentials In_d, Ga_d_GW, Zn, O and H, at 450 eV, in a periodic amorphous cell of about 72 metal atoms, made self-consistent at the one k-point (¼, ¼, ¼). Each run begins with a rough one in PBEsol, which in a charged cell gives a BRMIX warning, as it starts from neutral atoms. Every run is a single point at a structure that r²SCAN relaxed in our DFT code, in a cell that a learned potential had quenched. A defect's structure is a minimum from a search about one site. It needn't be the lowest there, nor its charge the stable one. The cell has one defect for about 100 O, and a uniform background cancels any charge. Its O are matched to the perfect film's by the least movement, which also names any vacant site, and a distance from the defect is from the nearest of that site and its H. The O K edge is the absorption of X-rays by one O's 1s electron, in the dipole approximation, as the mean of three polarisations. The cell is made self-consistent, without spin, with a whole 1s electron or half of one taken from that O and from the cell, in the meta-GGA r²SCAN or LAK. With that density held, the empty levels are found at four special k-points. A line's energy is its level, plus the cost in total energy of the whole hole in the same functional, plus one constant for each method, which puts crystalline ZnO's highest peak at 537.6 eV, the median of seven published spectra, which span 1.1 eV. Lines are Gaussians, 1 eV wide at half height, and there are no vibrations or excitations of a second electron. Everything is for 528 to 548 eV. The edge is where the cross-section first reaches 0.25 Mb, the mean energy is weighted by it, and a peak is a maximum that stands out by 3% of the highest. An initial-state shift is the depth of r²SCAN's 1s level with no hole, less the mean in the perfect cell. For that, the levels of the half of the atoms that lie furthest from the defect are aligned with the perfect cell's. The O is the hydroxyl's, or at a vacancy the one within 4 Å whose level the vacancy changes most, up or down. It's compared with the O at the same site of the perfect film. A film's spectrum would be the mean over all its O. In, Ga and Zn count as bonded to O within 2.65, 2.35 and 2.5 Å, and to H within 2.45, 2.2 and 2.25, and H to O within 1.3.", "film's_making": "The film is modelled by 8 cubic, periodic and stoichiometric cells of 174 atoms, with no surface and no hydrogen of their own. A learned potential cooled each from a melt, at 10 K/ps from 1,900 to 700 K, at no pressure. r²SCAN relaxed the cells to zero pressure, though a cube keeps a shear stress of about 1 GPa, and aged them: it put a vacancy (neutral, and +2) or a proton at each O, or a hydride beside each metal atom, relaxed, undid that and relaxed again, and kept any form that was over 0.04 eV lower with no O–O or metal–metal bond. A wider search can still find lower ones. A sputtered or ALD film isn't made so, and its structure may differ.", "known_errors": "At three sites in r²SCAN with a whole hole, a 3×3×3 mesh in place of the four k-points changed the cross-section by 1% on average, and moved the edge and peaks by at most 0.1 eV, though a faint peak can come or go. No larger cell was tried, and no second code has repeated a spectrum.", "lab_check": "Six measured peaks of crystalline β-Ga₂O₃, In₂O₃ and Mg(OH)₂ were compared with our nearest ones. On the scale that we had fixed beforehand, from the highest peaks of ZnO and MgO, r²SCAN's with a whole hole were 1.0 eV off on average, or 30% of the peaks' spacing, which misses our bar of 15%. That matched different peaks of MgO, so after seeing the spectra we set the scale here on ZnO alone. On it the miss is 0.5 eV (15%) with a whole hole in either functional, which is no fresh test. Half a hole does as well on the oxides, but gives no separate first peak in the hydroxide. The heights weren't checked, and we found no measured spectrum of a film like these or of a defect.", "series": "O K edges: oxygen vacancies in amorphous In–Ga–Zn oxide (In:Ga:Zn = 2:3:1)", "cell": {"name": "cell 7, site 98", "atoms_with_no_defect": "In24 Ga36 Zn12 O102", "side_Å": 12.98, "film's_density_g/cm³": 5.81}, "charge": "0", "metals_about_the_vacant_site_in_the_perfect_film": "Ga2Zn", "atoms_within_4_Å_of_the_defect_or_described_below,_by_their_numbers_in_this_cell,_xyz_in_Å": "the vacant site: 0.00 0.00 0.00; Ga 50: 1.00 -0.53 1.00; Zn 62: -1.42 0.47 0.95; In 22: 0.05 1.99 -1.47; O 104: 1.19 0.49 -2.30; O 110: -1.51 0.60 -2.28; O 77: -1.26 2.52 0.07; O 113: 2.65 -1.01 0.18; O 87: 1.80 1.05 2.02; Ga 28: -1.51 -1.26 -2.23; O 90: 0.89 -2.11 2.03; Zn 64: 2.78 -0.39 -1.57; O 108: -2.61 -1.77 -0.84; O 103: -0.08 -2.42 -2.29; O 154: -1.64 -1.50 2.56; O 111: -1.62 1.43 2.70; O 96: -3.42 0.73 0.36; O 157: 1.74 3.06 -0.51; Ga 48: 2.57 2.38 1.02; In 2: -0.86 -3.31 2.05", "about_this_form": ["The perfect film here is a lower form of the cell, to which the search for this defect led."], "O": "atom 104", "is": "the most changed O within 4 Å", "neighbours_(and_how_many_O_each_metal_has)": "Zn at 1.96 Å (4 O), In at 2.06 Å (5 O), In at 2.10 Å (5 O)", "from_the_defect_Å": 2.63, "in_the_perfect_film": "Ga at 1.98 Å (5 O), Zn at 2.04 Å (4 O), In at 2.11 Å (5 O), Ga at 2.21 Å (5 O)", "moved_from_there_Å": 0.96, "initial-state_shift_in_r²SCAN_eV": -0.74, "of_which_the_change_from_the_perfect_film_eV": -0.49, "absorption_in_the_perfect_film": {"cross-section_in_Mb_at_every_0.5_eV_from_528_eV": {"r²SCAN, whole hole": "0.00 0.00 0.00 0.00 0.00 0.01 0.06 0.16 0.32 0.50 0.72 0.93 1.05 0.95 0.68 0.51 0.47 0.54 0.69 0.85 0.87 0.81 0.87 0.95 0.87 0.71 0.53 0.44 0.39 0.33 0.34 0.33 0.32 0.32 0.33 0.35 0.35 0.37 0.40 0.39 0.40", "r²SCAN, half a hole": "0.00 0.00 0.00 0.00 0.01 0.05 0.12 0.21 0.33 0.46 0.63 0.90 1.12 1.02 0.73 0.56 0.55 0.65 0.82 0.93 0.87 0.83 0.99 1.18 1.18 0.99 0.80 0.65 0.50 0.45 0.42 0.39 0.38 0.39 0.40 0.40 0.41 0.44 0.44 0.44 0.47", "LAK, whole hole": "0.00 0.00 0.00 0.00 0.00 0.02 0.07 0.18 0.34 0.51 0.71 0.91 1.03 0.91 0.64 0.48 0.45 0.52 0.66 0.83 0.85 0.79 0.83 0.89 0.81 0.66 0.52 0.44 0.39 0.34 0.34 0.33 0.32 0.31 0.33 0.34 0.35 0.37 0.39 0.38 0.39"}, "peaks_in_eV_(and_Mb)": {"r²SCAN, whole hole": "534.0 (1.06), 537.8 (0.88), 539.5 (0.95)", "r²SCAN, half a hole": "534.1 (1.13), 537.5 (0.93), 539.7 (1.20)", "LAK, whole hole": "534.0 (1.03), 537.8 (0.86), 539.5 (0.89)"}, "edge_eV": {"r²SCAN, whole hole": 531.8, "r²SCAN, half a hole": 531.66, "LAK, whole hole": 531.73}, "mean_energy_eV": {"r²SCAN, whole hole": 538.66, "r²SCAN, half a hole": 538.91, "LAK, whole hole": 538.65}}, "absorption_with_the_defect": {"cross-section_in_Mb_at_every_0.5_eV_from_528_eV": {"r²SCAN, whole hole": "0.00 0.00 0.00 0.01 0.05 0.14 0.27 0.42 0.56 0.72 0.86 0.85 0.79 0.69 0.58 0.50 0.50 0.60 0.71 0.64 0.52 0.51 0.56 0.63 0.66 0.64 0.57 0.45 0.38 0.37 0.38 0.37 0.34 0.32 0.34 0.39 0.42 0.42 0.45 0.48 0.49", "r²SCAN, half a hole": "0.00 0.00 0.01 0.04 0.09 0.18 0.30 0.44 0.59 0.75 0.85 0.98 0.97 0.80 0.62 0.55 0.60 0.74 0.83 0.74 0.65 0.65 0.69 0.74 0.78 0.78 0.66 0.53 0.49 0.49 0.47 0.42 0.39 0.39 0.43 0.45 0.45 0.49 0.52 0.55 0.53", "LAK, whole hole": "0.00 0.00 0.00 0.01 0.06 0.15 0.28 0.43 0.56 0.73 0.85 0.84 0.77 0.66 0.55 0.48 0.49 0.59 0.68 0.61 0.50 0.49 0.55 0.62 0.63 0.61 0.55 0.44 0.37 0.36 0.37 0.37 0.33 0.32 0.35 0.40 0.42 0.42 0.45 0.47 0.48"}, "peaks_in_eV_(and_Mb)": {"r²SCAN, whole hole": "533.1 (0.87), 537.1 (0.71), 540.0 (0.66)", "r²SCAN, half a hole": "533.7 (1.00), 536.9 (0.83), 540.2 (0.80)", "LAK, whole hole": "533.1 (0.86), 537.0 (0.69), 539.8 (0.64)"}, "edge_eV": {"r²SCAN, whole hole": 530.94, "r²SCAN, half a hole": 530.81, "LAK, whole hole": 530.9}, "mean_energy_eV": {"r²SCAN, whole hole": 538.53, "r²SCAN, half a hole": 538.6, "LAK, whole hole": 538.52}}, "change_from_the_perfect_film_eV": {"edge": {"r²SCAN, whole hole": -0.86, "r²SCAN, half a hole": -0.85, "LAK, whole hole": -0.83}, "mean energy": {"r²SCAN, whole hole": -0.12, "r²SCAN, half a hole": -0.3, "LAK, whole hole": -0.13}}, "run_times": ["r²SCAN ground state, with core levels and field gradients, in VASP, 2 runs (173 to 174 atoms): 681 to 788 s each on 16 vCPUs (AMD EPYC, Intel Xeon).", "r²SCAN single point with a core hole, and its absorption at that density, in VASP, 2 runs (173 to 174 atoms): 2,444 to 2,831 s each on 16 vCPUs (Intel Xeon).", "r²SCAN single point with half a core hole, and its absorption at that density, in VASP, 2 runs (173 to 174 atoms): 2,467 to 2,931 s each on 16 vCPUs (AMD EPYC, Intel Xeon).", "LAK single point with a core hole, and its absorption at that density, in VASP, 2 runs (173 to 174 atoms): 2,201 to 2,921 s each on 16 vCPUs (AMD EPYC, Intel Xeon).", "LAK ground state, with core levels and field gradients, in VASP, 2 runs (173 to 174 atoms): 776 to 1,065 s each on 16 vCPUs (AMD EPYC)."]}